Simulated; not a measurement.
{"property": "core-level binding energies and their shifts (XPS)", "surface": "hydroxylated monoclinic HfO₂(-111), with 2.3 terminal OH and 2.3 bridging OH per nm²", "species": "What this step leaves on the surface.", "step": "First ligand exchange, on hydroxylated monoclinic HfO₂(-111), with 2.3 terminal OH and 2.3 bridging OH per nm²: Ir(acac)₃ binds at O–H and loses acac as Hacac", "equation": "O–H* + Ir(acac)₃ → O–Ir(acac)₂* + Hacac", "notation": "A star marks what is bound to the surface. acac is acetylacetonato.", "molecules": ["Ir(acac)₃, tris(acetylacetonato)iridium", "Hacac, acetylacetone (enol)"], "structure_from": "r²SCAN+rVV10 in our DFT code relaxed it, after a search with a learned potential. In that functional the step's energy is -1.08 eV, where a negative one is downhill. That doesn't show that the step occurs, and the product may have lower forms.", "series": ["Core levels after a step on several surfaces: Ir(acac)₃ binds at X–H and loses acac as Hacac, changing the surface", "Core levels after a step on hydroxylated monoclinic HfO₂(-111), with 2.3 terminal OH and 2.3 bridging OH per nm²: M(acac)₃ binds at O–H and loses acac as Hacac, changing the central atom M"], "slab": "The slab was cut from the bulk crystal, with 3 trilayers, of which the lowest is held. Water was split on it, at places that were sought with the learned potential PET-MAD and ranked in r²SCAN+rVV10. Its back has the same ending, which is held too. Here its cell has 82 O, 36 Hf, 25 H, Ir and 10 C in all, on 1.31 nm², which makes 0.76 of the added species per nm². A terminal OH can lean over to bridge two Hf at almost no change of energy, so an adsorbate can move it. On the like face of ZrO₂ every OH is bridging.", "definition": "A binding energy is the energy that takes one electron out of that atom's core shell, with the other electrons relaxed and the nuclei held, as in the main line of an X-ray photoelectron spectrum (XPS). It counts from the clean face's vacuum level, with the substrate's own lines held where they are on the clean face, as spectra are aligned in practice. A measured spectrum counts from the sample's Fermi level, and so lies several eV lower, so it's the distances between the lines here, the substrate's included, that compare with one. A shift is this line less the other, so that a positive one is a higher binding energy. Its initial-state part is the change in the depth of the shell's Kohn–Sham level without a hole, and its final-state part is the rest, which is negative where the hole is better screened. Satellites, multiplets and vibrations are left out.", "method": "Plane-wave PAW DFT in VASP 6.6.1, in r²SCAN, HSE06 and PBEsol, all on that one structure, with a cutoff of 450 eV, real-space projectors, Gaussian smearing of 0.05 eV, the Γ point, and the Coulomb kernel cut off across the vacuum. The PAW files are O, Hf_sv_GW, H, Ir and C. Each energy is the difference of two self-consistent total energies, with and without the hole (ΔSCF). The hole is spherical and has no spin, and the rest of the core is frozen. The runs have no spin. The electron leaves the slab. Our own classical correction turns the thin slab, with a hole in every cell, into a thick solid with one hole. It treats the hole as a charge in a layered dielectric (after Komsa and Pasquarello, Phys. Rev. Lett. 110, 095505, 2013), whose permittivity is the slab's own answer to a field in r²SCAN. With a hole the bands' fillings are held, with few or no empty bands, so VASP's warnings of too few bands and of their order are expected. The energy is minimised until a step gains under 3 meV, or for at most 16 steps (twice, if those still gain over 30), in PBEsol from the ground state's orbitals, and then in each other functional from the last one's. That aims at the state which grows out of the ground state, though where the hole pulls an empty level down, electrons can drift into it. Charges are Bader's, from critic2, and count the hole's own. They're only a rough guide to a shift, since a hole makes its atom's basin swell, and the border between two atoms of one element moves easily. So a species' gain of Bader electrons overstates what the hole draws from the slab, most of all where its atom is bonded to the surface. A bond here is a distance within about 0.4 Å of the sum of two covalent radii.", "scale": "The calculation gives only differences, so each functional is made to match one measured line of each element, which no shift depends on: Ir 4f7/2 at 60.8 eV from the Fermi level in iridium (as given by the X-Ray Data Booklet), with HSE06 made to match r²SCAN on Ir(acac)3 gas instead; O 1s at 539.9 eV in H2O gas (as given by Ozaki et al., 2016); C 1s at 290.84 eV in CH4 gas (as given by Wang and Chong, 2025); Hf 4f7/2 at 14.2 eV from the Fermi level in hafnium (as given by the X-Ray Data Booklet), with HSE06 made to match r²SCAN on HfCl4 gas instead. ", "known_errors": "Our lab check was on OH, water and small molecules on oxides, half of them on TiO₂. r²SCAN missed 14 measured shifts between two lines of one element in one sample by 0.30 eV on average, or 11% of their mean size (HSE06 by 0.31 eV and PBEsol by 0.29 eV), and by 1.1 at most, and had the right sign in 14 of the 14 of 0.2 eV or more. It missed 4 distances between lines of unlike elements by 0.34 eV on average, or 0.16% (HSE06 by 0.26 eV and PBEsol by 0.53 eV), and by 0.5 at most. That met our own marks. It had no case like this one, with such a species on this sort of substrate, so these values' errors may be larger. A transition metal's own line in a compound is less sure: r²SCAN missed 6 measured shifts of Ti, Cr, Fe and Co between gases by 0.45 eV on average, or 18% (HSE06 by 0.30 eV). The scale of Ir and Hf is set in a metallic crystal, and carries over to other materials less well. On such scales r²SCAN's binding energies of gases were off from measurements by -0.1 to +0.1 eV for Sn, -1.2 to -0.3 eV for Ti, -1.1 to -0.3 eV for Cr, +0.3 to +0.4 eV for Fe and +0.2 to +0.9 eV for Co (at most 0.3%), and no other element was tested. A distance between such a line and another element's has that error too, and shifts between like compounds should be surer. On the molecules by which we chose the PAW files, r²SCAN's shifts differed on average from those of all-electron PySCF, whose whole core relaxes, by 0.03 eV for O (2%; 8 molecules; 0.05 eV in the final-state part alone), 0.05 eV for C (1%; 10 molecules; 0.03 eV in the final-state part alone) and 0.04 eV for Hf (2%; 3 molecules; 0.25 eV in the final-state part alone). No all-electron calculation has tested the frozen core of Ir. In tests on a few insulators and semiconductors, a line moved by 0.03 eV on average and 0.16 at most with the holes twice as far apart, at the same coverage (21 holes, in PBEsol); by 0.03 eV on average and 0.10 at most with a thicker slab (9 holes, in PBEsol); by 0.01 eV on average and 0.08 at most with a finer k-mesh (15 holes, in PBEsol); by 0.03 eV on average and 0.13 at most with a cutoff of 600 eV and exact projectors (9 holes, in r²SCAN). Between our thin slabs of one compound, the distance of the substrate's own lines from each other varies by up to about 0.4 eV (0.7 in SrTiO₃). No shift of a surface species from a free molecule was checked against measurements, and such a one also has the error of the face's vacuum level. The lines are for this coverage, and include the field of the species in the other cells. In three PBEsol tests outside metals, a quarter of the coverage moved a line by 0.14 to 0.37 eV, or 14 to 27% of the species' change to the vacuum level. A line also depends on its structure: bonds 0.02 Å shorter moved one molecule's Hf 4f by 0.22 eV.", "substrate": {"about": "Its own lines are of a hole on one atom near the clean slab's middle, which is only 5 Å under its outermost atoms, moved by their initial-state shifts to the mean of that element's atoms there.", "binding_energy_eV": {"Hf 4f7/2": {"r²SCAN": 21.33, "HSE06": 21.31, "PBEsol": 20.97}, "O 1s": {"r²SCAN": 535.2, "HSE06": 535.2, "PBEsol": 535.35}}, "standard_deviation_of_those_atoms'_levels_in_r²SCAN_eV": {"Hf": 0.05, "O": 0.21}, "electronic_permittivity_in_the_slab's_middle_in_r²SCAN": 4.5, "change_of_the_vacuum_level_from_the_clean_face's_in_r²SCAN_eV": -0.95}, "lines": [{"line": "Ir 4f7/2", "atom": "Ir1", "which_is": "Ir in C10H14IrO4, bonded to 4 O, and to 2 O of the surface", "atoms_like_it_with_itself": 1, "bond_lengths_ang": {"O": [1.99, 1.99, 2.0, 2.04], "surface O": [2.0, 2.09]}, "height_over_the_clean_face's_outermost_heavy_atom_ang": 1.0, "binding_energy_eV": {"r²SCAN": 67.45, "HSE06": 67.48, "PBEsol": 67.2}, "shifts": [{"from": "free Ir(acac)3's Ir bonded to 6 O", "eV": {"r²SCAN": 0.18, "HSE06": 0.21, "PBEsol": 0.08}, "initial-state_part_in_r²SCAN_eV": 0.95, "final-state_part_in_r²SCAN_eV": -0.77}], "in_r²SCAN": {"bader_charge_without_and_with_the_hole_e": [1.52, 1.51], "species'_gain_of_bader_electrons_with_the_hole": 0.34, "correction_for_the_hole's_images_already_included_eV": 2.8}}, {"line": "O 1s", "atom": "O2", "which_is": "O in C10H14IrO4, bonded to C and Ir, and to Hf of the surface", "atoms_like_it_with_itself": 1, "bond_lengths_ang": {"C": [1.3], "Ir": [2.04], "surface Hf": [2.35]}, "height_over_the_clean_face's_outermost_heavy_atom_ang": 0.7, "binding_energy_eV": {"r²SCAN": 537.71, "HSE06": 537.76, "PBEsol": 537.77}, "shifts": [{"from": "the substrate's own line", "eV": {"r²SCAN": 2.51, "HSE06": 2.56, "PBEsol": 2.43}, "initial-state_part_in_r²SCAN_eV": 2.11, "final-state_part_in_r²SCAN_eV": 0.4}, {"from": "free Ir(acac)3's O bonded to C and Ir", "eV": {"r²SCAN": 0.76, "HSE06": 0.83, "PBEsol": 0.67}, "initial-state_part_in_r²SCAN_eV": 1.67, "final-state_part_in_r²SCAN_eV": -0.91}], "in_r²SCAN": {"bader_charge_without_and_with_the_hole_e": [-1.18, -0.74], "species'_gain_of_bader_electrons_with_the_hole": 0.18, "correction_for_the_hole's_images_already_included_eV": 2.81}}, {"line": "C 1s", "atom": "C3", "which_is": "C in C10H14IrO4, bonded to O and 2 C", "atoms_like_it_with_itself": 4, "bond_lengths_ang": {"O": [1.28], "C": [1.4, 1.5]}, "height_over_the_clean_face's_outermost_heavy_atom_ang": 2.2, "doubt": "Its energy was slow to settle, probably as electrons drifted into a level that the hole pulls down. So every functional's value may include some or all of that transfer, and a measured line may be split, or lie higher. ", "binding_energy_eV": {"r²SCAN": 291.63, "HSE06": 292.0, "PBEsol": 291.5}, "shifts": [{"from": "free Ir(acac)3's C bonded to O and 2 C", "eV": {"r²SCAN": 0.11, "HSE06": 0.18, "PBEsol": 0.02}, "initial-state_part_in_r²SCAN_eV": 0.98, "final-state_part_in_r²SCAN_eV": -0.87}], "in_r²SCAN": {"bader_charge_without_and_with_the_hole_e": [0.7, -0.39], "species'_gain_of_bader_electrons_with_the_hole": 0.21, "range_of_the_like_atoms'_initial-state_shifts_from_this_one_eV": [-0.04, 0.35], "correction_for_the_hole's_images_already_included_eV": 2.84}}, {"line": "O 1s", "atom": "O4", "which_is": "O in C10H14IrO4, bonded to C and Ir", "atoms_like_it_with_itself": 3, "bond_lengths_ang": {"C": [1.28], "Ir": [1.99]}, "height_over_the_clean_face's_outermost_heavy_atom_ang": 1.9, "binding_energy_eV": {"r²SCAN": 537.25, "HSE06": 537.25, "PBEsol": 537.32}, "shifts": [{"from": "the substrate's own line", "eV": {"r²SCAN": 2.04, "HSE06": 2.06, "PBEsol": 1.97}, "initial-state_part_in_r²SCAN_eV": 1.58, "final-state_part_in_r²SCAN_eV": 0.46}, {"from": "free Ir(acac)3's O bonded to C and Ir", "eV": {"r²SCAN": 0.29, "HSE06": 0.33, "PBEsol": 0.21}, "initial-state_part_in_r²SCAN_eV": 1.14, "final-state_part_in_r²SCAN_eV": -0.85}], "in_r²SCAN": {"bader_charge_without_and_with_the_hole_e": [-1.09, -0.69], "species'_gain_of_bader_electrons_with_the_hole": 0.21, "range_of_the_like_atoms'_initial-state_shifts_from_this_one_eV": [-0.07, 0.12], "correction_for_the_hole's_images_already_included_eV": 2.84}}, {"line": "C 1s", "atom": "C5", "which_is": "C in C10H14IrO4, bonded to 3 H and C", "atoms_like_it_with_itself": 4, "bond_lengths_ang": {"H": [1.09, 1.09, 1.09], "C": [1.5]}, "height_over_the_clean_face's_outermost_heavy_atom_ang": 1.9, "binding_energy_eV": {"r²SCAN": 290.16, "HSE06": 290.26, "PBEsol": 290.07}, "shifts": [{"from": "free Ir(acac)3's C bonded to 3 H and C", "eV": {"r²SCAN": -0.19, "HSE06": -0.16, "PBEsol": -0.28}, "initial-state_part_in_r²SCAN_eV": 0.73, "final-state_part_in_r²SCAN_eV": -0.92}], "in_r²SCAN": {"bader_charge_without_and_with_the_hole_e": [0.02, -1.14], "species'_gain_of_bader_electrons_with_the_hole": 0.11, "range_of_the_like_atoms'_initial-state_shifts_from_this_one_eV": [-0.06, 0.36], "correction_for_the_hole's_images_already_included_eV": 2.85}}, {"line": "C 1s", "atom": "C6", "which_is": "C in C10H14IrO4, bonded to H and 2 C", "atoms_like_it_with_itself": 2, "bond_lengths_ang": {"H": [1.08], "C": [1.4, 1.4]}, "height_over_the_clean_face's_outermost_heavy_atom_ang": 2.1, "binding_energy_eV": {"r²SCAN": 289.35, "HSE06": 289.44, "PBEsol": 289.34}, "shifts": [{"from": "free Ir(acac)3's C bonded to H and 2 C", "eV": {"r²SCAN": 0.13, "HSE06": 0.17, "PBEsol": 0.05}, "initial-state_part_in_r²SCAN_eV": 0.94, "final-state_part_in_r²SCAN_eV": -0.81}], "in_r²SCAN": {"bader_charge_without_and_with_the_hole_e": [0.07, -1.26], "species'_gain_of_bader_electrons_with_the_hole": 0.15, "range_of_the_like_atoms'_initial-state_shifts_from_this_one_eV": [0.0, 0.27], "correction_for_the_hole's_images_already_included_eV": 2.86}}, {"line": "O 1s", "atom": "O7", "which_is": "surface O bonded to H and Hf, and to Ir of the species", "atoms_like_it_with_itself": 1, "bond_lengths_ang": {"H": [0.97], "Hf": [2.14], "species Ir": [2.09]}, "height_over_the_clean_face's_outermost_heavy_atom_ang": 0.1, "binding_energy_eV": {"r²SCAN": 536.64, "HSE06": 536.65, "PBEsol": 536.71}, "shifts": [{"from": "the substrate's own line", "eV": {"r²SCAN": 1.44, "HSE06": 1.45, "PBEsol": 1.36}, "initial-state_part_in_r²SCAN_eV": 0.68, "final-state_part_in_r²SCAN_eV": 0.76}], "in_r²SCAN": {"bader_charge_without_and_with_the_hole_e": [-1.24, -0.82], "correction_for_the_hole's_images_already_included_eV": 2.66}}, {"line": "Hf 4f7/2", "atom": "Hf8", "which_is": "surface Hf bonded to 6 O, and to O of the species", "atoms_like_it_with_itself": 1, "bond_lengths_ang": {"O": [2.05, 2.06, 2.1, 2.18, 2.19, 2.28], "species O": [2.35]}, "height_over_the_clean_face's_outermost_heavy_atom_ang": -1.6, "binding_energy_eV": {"r²SCAN": 21.45, "HSE06": 21.49, "PBEsol": 21.07}, "shifts": [{"from": "the substrate's own line", "eV": {"r²SCAN": 0.12, "HSE06": 0.18, "PBEsol": 0.1}, "initial-state_part_in_r²SCAN_eV": 0.14, "final-state_part_in_r²SCAN_eV": -0.02}], "in_r²SCAN": {"bader_charge_without_and_with_the_hole_e": [2.67, 2.79], "correction_for_the_hole's_images_already_included_eV": 2.53}}, {"line": "O 1s", "atom": "O9", "which_is": "surface O bonded to 2 Hf, and to Ir of the species", "atoms_like_it_with_itself": 1, "bond_lengths_ang": {"Hf": [2.01, 2.1], "species Ir": [2.0]}, "height_over_the_clean_face's_outermost_heavy_atom_ang": -0.7, "binding_energy_eV": {"r²SCAN": 534.87, "HSE06": 534.86, "PBEsol": 535.09}, "shifts": [{"from": "the substrate's own line", "eV": {"r²SCAN": -0.33, "HSE06": -0.33, "PBEsol": -0.26}, "initial-state_part_in_r²SCAN_eV": -0.29, "final-state_part_in_r²SCAN_eV": -0.04}], "in_r²SCAN": {"bader_charge_without_and_with_the_hole_e": [-1.17, -0.73], "correction_for_the_hole's_images_already_included_eV": 2.61}}], "agreement_of_the_functionals": {"shifts_whose_sign_they_agree_on": 7, "shifts_whose_sign_they_disagree_on": 0, "other_shifts_within_0.1_eV_of_zero_in_one_or_more": 4, "their_mean_span": "0.12 eV, or 16% of the shifts' mean size"}, "clean_face's_top_atoms'_binding_energies_in_r²SCAN_eV": ["O bonded to H and Hf, 0.0 Å deep: 535.96", "Hf bonded to 7 O, 1.9 Å deep: 21.28", "Hf bonded to 7 O, 2.2 Å deep: 21.59", "O bonded to H and 2 Hf, 0.6 Å deep: 536.22", "O bonded to 3 Hf, 1.3 Å deep: 534.75", "O bonded to 3 Hf, 1.2 Å deep: 535.15", "Hf bonded to 6 O, 1.9 Å deep: 21.52", "O bonded to 4 Hf, 2.8 Å deep: 535.51", "O bonded to 3 Hf, 2.0 Å deep: 534.75", "O bonded to 3 Hf, 1.7 Å deep: 535.11", "O bonded to 3 Hf, 3.2 Å deep: 535.19"], "structure": {"about": "In Å, with z along the outward normal. The atoms with lines are numbered, and the rest of the species and the slab's nearest atoms follow.", "cell_ang": [[11.87, 0.0, 0.0], [-4.945, 11.033, 0.0], [0.0, 0.0, 27.0]], "atoms": ["Ir1 0.00 0.00 0.00", "O2 -1.98 0.38 -0.29", "C3 0.02 -2.62 1.13", "O4 -0.75 -1.64 0.83", "C5 3.76 -1.76 0.84", "C6 1.42 -2.62 1.08", "O7 0.85 1.67 -0.92", "Hf8 -2.09 -0.02 -2.60", "O9 -0.34 -0.85 -1.78", "C -0.56 2.04 3.67", "C -0.84 1.35 2.36", "O 0.19 0.87 1.79", "C -2.17 1.31 1.89", "C -2.69 0.85 0.69", "C -4.17 0.87 0.48", "H -0.32 3.08 3.48", "H -1.43 2.01 4.33", "H 0.30 1.58 4.16", "H -2.90 1.70 2.58", "H -4.50 0.00 -0.09", "H -4.45 1.76 -0.09", "H -4.70 0.90 1.43", "C -0.70 -3.87 1.55", "C 2.28 -1.59 0.70", "O 1.93 -0.45 0.23", "H -1.72 -3.63 1.83", "H -0.19 -4.36 2.38", "H -0.71 -4.57 0.71", "H 1.90 -3.53 1.42", "H 4.03 -2.74 1.24", "H 4.27 -1.63 -0.11", "H 4.15 -0.99 1.51", "H 1.74 1.66 -0.55", "Hf 0.60 -1.81 -3.27", "O -1.15 -0.94 -4.18", "O -0.87 1.60 -2.97", "Hf 1.11 2.11 -3.00", "O -3.07 -1.96 -2.36", "O -3.90 0.04 -3.82", "O -3.22 1.91 -2.23", "H 7.34 -2.28 -0.57", "O -4.75 5.19 -1.03", "O 6.50 -2.16 -1.02", "H -5.53 3.66 -1.30", "O -6.05 2.90 -1.67", "H -3.90 5.13 -0.58", "O 3.15 1.77 -2.31", "H 5.68 -3.71 -1.28", "O -0.62 -3.43 -2.79", "O 2.42 -1.86 -2.25", "O 1.59 0.18 -3.69", "O 4.75 -2.10 -3.00", "O 0.05 3.96 -2.77", "O -6.22 0.28 -2.74", "Hf 3.64 -0.29 -2.95", "Hf -4.99 1.86 -3.28"]}, "run_times": ["the ground state of a slab in VASP, in PBEsol and then r²SCAN and then HSE06, with its answer to a field (154 atoms): 5,162 s on 16 vCPUs (AMD EPYC).", "a core hole of a slab in VASP, in PBEsol and then r²SCAN and then HSE06, 9 runs (154 atoms): 2,288 to 5,504 s each on 16 vCPUs (AMD EPYC, Intel Xeon)."]}